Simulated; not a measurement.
{"material": "Al₀.₀₆₂₅Ga₀.₉₃₇₅N/In₀.₂₅Ga₀.₇₅N on ZnO(0001)", "family": "junctions of wurtzite nitrides and oxides", "design": {"substrate": "ZnO", "face": "0001", "first": "Al0.0625Ga0.9375N", "second": "In0.25Ga0.75N"}, "junction": "Al₀.₀₆₂₅Ga₀.₉₃₇₅N/In₀.₂₅Ga₀.₇₅N on ZnO(0001)", "substrate": "ZnO", "face": "0001", "method": "VASP. Each layer is strained to the substrate's lattice and relaxed in r²SCAN+rVV10. Its band edges are HSE06's, plus the shift that spin–orbit coupling gives the valence edge in r²SCAN. A superlattice of the two, relaxed in r²SCAN, lines them up. An alloy's conduction edge is the centre of its lowest unfolded valley.", "check_against_measurements": {"summary": "Against ten measured wurtzite junctions, all with GaN or ZnO as one side, changes in the barrier for holes were worse than predicting none. That comes from ScAlN on GaN, which missed a second-hand value (Jin et al., 2020, as quoted by Lonergan et al., 2026) by 0.79 eV. Our DFT code gives the same barrier within 0.01, and the cause is unchecked. Scandium was left out of these rules after that was seen. The other nine missed by 0.07 on average, where their measured barriers average only 0.11 and none is over 0.25, so they miss the bar too. Of four barriers for electrons, two came out at about half the measured value, and one at over twice it. Larger barriers are unchecked, and the gaps weren't scored.", "properties": {"barrier for electrons": {"bar": "missed, with only four measured junctions against the six needed, which were 0.18 eV off on barriers that average 0.33", "least_change_taken_as_resolved": "0.35 eV"}, "barrier for holes": {"bar": "missed, with an error in a change of 0.25 eV, or 0.09 without one junction with scandium, where predicting no change has 0.17 and the bar is half of that", "least_change_taken_as_resolved": "0.35 eV"}}, "failed": {"barrier for holes, counting one junction with scandium, which was then left out of the family": "an error in a change of 0.25 eV, against a bar of 0.09 and 0.17 for predicting no change"}}, "limits": "The atoms are at rest and the interfaces abrupt. Each layer is taken as coherent and uniform, whether or not it could be grown so. This method's gaps are mostly too small, by up to about 0.3 eV in cubic III–V compounds, 0.5 in cubic II–VI ones and 0.9 in ZnO, so it can close a narrow gap that is really open. On this polar face the layers' polarisation gives them fields. The barriers are the steps at the interfaces, without those. An alloy's small cell can split its top valence bands without any strain, which lifts its valence edge. The small cell also mixes the valleys, so the conduction edge can lie 0.3 eV above the cell's lowest level, and is then uncertain by about 0.1. The line-up is the mean over two cuts of the alloy's cell, of which the first is shown.", "definition": "A barrier is the step in energy that a carrier meets in passing from the first layer into the second, as the mean of the superlattice's two interfaces. For electrons it is the second layer's conduction edge less the first's, and for holes the first layer's valence edge less the second's.", "barriers_eV": {"HSE06": {"electrons": -0.638, "holes": -0.214}, "HSE06 with spin–orbit coupling": {"electrons": -0.638, "holes": -0.212}}, "alignment_as_calculated": "of type I, with both carriers in the second layer, though its smaller barrier is near enough to zero for the method's error to change the type", "fields_along_0001_in_the_superlattices_layers_MV_per_cm": [2.7, -2.3], "first_layer": {"material": "Al0.0625Ga0.9375N", "cell": "one special quasirandom structure of 32 atoms", "unstrained_a_by_Vegards_law_A": 3.177, "mean_strain_in_plane_percent": 1.61, "strain_along_growth_axis_percent": -0.73, "mean_tensile_stress_in_plane_GPa": 7.0, "mean_bond_lengths_A": {"Al–N": 1.912, "Ga–N": 1.963}, "band_gap_eV": {"HSE06": 3.141, "HSE06 with spin–orbit coupling": 3.141}, "HSE06_valleys_above_conduction_edge_eV": {"Γ": [0.0], "U": [2.23, 2.23, 2.23], "M": [2.93, 2.93, 2.93], "K": [3.29]}, "r2SCAN_splitting_of_top_two_valence_bands_by_strain_and_the_cells_low_symmetry_eV": 0.094, "structure_before_relaxing": {"cell_A": [[6.456, 0.0, 0.0], [-3.228, 5.591, 0.0], [0.0, 0.0, 10.238]], "symbols": ["Al", "N", "Ga", "N", "Ga", "N", "Ga", "N", "Ga", "N", "Ga", "N", "Ga", "N", "Ga", "N", "Ga", "N", "Ga", "N", "Ga", "N", "Ga", "N", "Ga", "N", "Ga", "N", "Ga", "N", "Ga", "N"], "positions_A": [[0.0, 1.864, 1.28], [0.0, 1.864, 3.199], [1.614, 0.932, 3.839], [1.614, 0.932, 0.64], [0.0, 1.864, 6.399], [0.0, 1.864, 8.318], [1.614, 0.932, 8.958], [1.614, 0.932, 5.759], [-1.614, 4.659, 1.28], [-1.614, 4.659, 3.199], [0.0, 3.727, 3.839], [0.0, 3.727, 0.64], [-1.614, 4.659, 6.399], [-1.614, 4.659, 8.318], [0.0, 3.727, 8.958], [0.0, 3.727, 5.759], [3.228, 1.864, 1.28], [3.228, 1.864, 3.199], [4.842, 0.932, 3.839], [4.842, 0.932, 0.64], [3.228, 1.864, 6.399], [3.228, 1.864, 8.318], [4.842, 0.932, 8.958], [4.842, 0.932, 5.759], [1.614, 4.659, 1.28], [1.614, 4.659, 3.199], [3.228, 3.727, 3.839], [3.228, 3.727, 0.64], [1.614, 4.659, 6.399], [1.614, 4.659, 8.318], [3.228, 3.727, 8.958], [3.228, 3.727, 5.759]]}, "structure_after_relaxing": {"cell_A": [[6.456, 0.0, 0.0], [-3.228, 5.591, 0.0], [0.0, 0.0, 10.261]], "symbols": ["Al", "N", "Ga", "N", "Ga", "N", "Ga", "N", "Ga", "N", "Ga", "N", "Ga", "N", "Ga", "N", "Ga", "N", "Ga", "N", "Ga", "N", "Ga", "N", "Ga", "N", "Ga", "N", "Ga", "N", "Ga", "N"], "positions_A": [[0.0, 1.864, 1.266], [0.0, 1.864, 3.167], [1.608, 0.935, 3.824], [1.578, 0.953, 0.674], [0.0, 1.864, 6.4], [0.0, 1.864, 8.352], [1.612, 0.933, 8.974], [1.612, 0.933, 5.781], [-1.613, 4.66, 1.267], [-1.614, 4.659, 3.221], [-0.0, 3.721, 3.824], [0.0, 3.686, 0.674], [-1.612, 4.66, 6.398], [-1.611, 4.661, 8.357], [-0.0, 3.725, 8.974], [-0.0, 3.725, 5.781], [3.228, 1.863, 1.267], [3.228, 1.864, 3.221], [4.848, 0.935, 3.824], [4.878, 0.953, 0.674], [3.228, 1.862, 6.398], [3.228, 1.86, 8.357], [4.844, 0.933, 8.974], [4.844, 0.933, 5.781], [1.613, 4.66, 1.267], [1.614, 4.659, 3.221], [3.228, 3.727, 3.833], [3.228, 3.727, 0.655], [1.612, 4.66, 6.398], [1.611, 4.661, 8.357], [3.228, 3.727, 8.964], [3.228, 3.727, 5.79]]}}, "second_layer": {"material": "In0.25Ga0.75N", "cell": "one special quasirandom structure of 32 atoms", "unstrained_a_by_Vegards_law_A": 3.272, "mean_strain_in_plane_percent": -1.34, "strain_along_growth_axis_percent": 0.93, "mean_tensile_stress_in_plane_GPa": -5.3, "mean_bond_lengths_A": {"Ga–N": 1.954, "In–N": 2.102}, "band_gap_eV": {"HSE06": 2.289, "HSE06 with spin–orbit coupling": 2.291}, "HSE06_valleys_above_conduction_edge_eV": {"Γ": [0.0], "U": [2.54, 2.55, 2.57], "K": [3.54], "M": [3.72, 3.73, 3.72]}, "r2SCAN_splitting_of_top_two_valence_bands_by_strain_and_the_cells_low_symmetry_eV": 0.055, "structure_before_relaxing": {"cell_A": [[6.456, 0.0, 0.0], [-3.228, 5.591, 0.0], [0.0, 0.0, 10.715]], "symbols": ["In", "N", "Ga", "N", "Ga", "N", "Ga", "N", "Ga", "N", "In", "N", "Ga", "N", "Ga", "N", "Ga", "N", "Ga", "N", "In", "N", "Ga", "N", "Ga", "N", "Ga", "N", "In", "N", "Ga", "N"], "positions_A": [[0.0, 1.864, 1.339], [0.0, 1.864, 3.348], [1.614, 0.932, 4.018], [1.614, 0.932, 0.67], [0.0, 1.864, 6.697], [0.0, 1.864, 8.706], [1.614, 0.932, 9.375], [1.614, 0.932, 6.027], [-1.614, 4.659, 1.339], [-1.614, 4.659, 3.348], [0.0, 3.727, 4.018], [0.0, 3.727, 0.67], [-1.614, 4.659, 6.697], [-1.614, 4.659, 8.706], [0.0, 3.727, 9.375], [0.0, 3.727, 6.027], [3.228, 1.864, 1.339], [3.228, 1.864, 3.348], [4.842, 0.932, 4.018], [4.842, 0.932, 0.67], [3.228, 1.864, 6.697], [3.228, 1.864, 8.706], [4.842, 0.932, 9.375], [4.842, 0.932, 6.027], [1.614, 4.659, 1.339], [1.614, 4.659, 3.348], [3.228, 3.727, 4.018], [3.228, 3.727, 0.67], [1.614, 4.659, 6.697], [1.614, 4.659, 8.706], [3.228, 3.727, 9.375], [3.228, 3.727, 6.027]]}, "structure_after_relaxing": {"cell_A": [[6.456, 0.0, 0.0], [-3.228, 5.591, 0.0], [0.0, 0.0, 10.727]], "symbols": ["In", "N", "Ga", "N", "Ga", "N", "Ga", "N", "Ga", "N", "In", "N", "Ga", "N", "Ga", "N", "Ga", "N", "Ga", "N", "In", "N", "Ga", "N", "Ga", "N", "Ga", "N", "In", "N", "Ga", "N"], "positions_A": [[0.011, 1.86, 1.331], [0.015, 1.773, 3.425], [1.604, 0.91, 4.026], [1.711, 0.877, 0.597], [-0.006, 1.833, 6.731], [-0.011, 1.845, 8.74], [1.616, 0.915, 9.39], [1.528, 0.867, 6.001], [-1.615, 4.677, 1.304], [-1.691, 4.727, 3.244], [-0.013, 3.756, 4.071], [-0.013, 3.836, 0.612], [-1.64, 4.659, 6.734], [-1.645, 4.652, 8.718], [-0.024, 3.731, 9.385], [-0.086, 3.675, 6.19], [3.218, 1.846, 1.34], [3.219, 1.854, 3.337], [4.854, 0.927, 3.983], [4.743, 0.89, 0.644], [3.236, 1.879, 6.708], [3.227, 1.875, 8.842], [4.827, 0.931, 9.445], [4.94, 0.978, 5.918], [1.606, 4.67, 1.299], [1.692, 4.713, 3.26], [3.242, 3.75, 3.921], [3.231, 3.718, 0.706], [1.665, 4.666, 6.771], [1.626, 4.653, 8.891], [3.237, 3.723, 9.48], [3.34, 3.791, 5.864]]}}, "superlattice_before_relaxing": {"cell_A": [[6.456, 0.0, 0.0], [-3.228, 5.591, 0.0], [0.0, 0.0, 31.483]], "symbols": ["Al", "N", "Ga", "N", "Ga", "N", "Ga", "N", "Ga", "N", "Ga", "N", "Ga", "N", "Ga", "N", "Ga", "N", "Ga", "N", "Ga", "N", "Ga", "N", "Ga", "N", "Ga", "N", "Ga", "N", "Ga", "N", "Al", "N", "Ga", "N", "Ga", "N", "Ga", "N", "Ga", "N", "Ga", "N", "Ga", "N", "Ga", "N", "In", "N", "Ga", "N", "Ga", "N", "Ga", "N", "Ga", "N", "In", "N", "Ga", "N", "Ga", "N", "Ga", "N", "Ga", "N", "In", "N", "Ga", "N", "Ga", "N", "Ga", "N", "In", "N", "Ga", "N", "In", "N", "Ga", "N", "Ga", "N", "In", "N", "Ga", "N", "Ga", "N", "Ga", "N", "Ga", "N"], "positions_A": [[0.0, 1.864, 1.266], [0.0, 1.864, 3.167], [1.608, 0.935, 3.824], [1.578, 0.953, 0.674], [0.0, 1.864, 6.4], [0.0, 1.864, 8.352], [1.612, 0.933, 8.974], [1.612, 0.933, 5.781], [-1.613, 4.66, 1.267], [-1.614, 4.659, 3.221], [-0.0, 3.721, 3.824], [0.0, 3.686, 0.674], [-1.612, 4.66, 6.398], [-1.611, 4.661, 8.357], [0.0, 3.725, 8.974], [0.0, 3.725, 5.781], [3.228, 1.863, 1.267], [3.228, 1.864, 3.221], [4.848, 0.935, 3.824], [4.878, 0.953, 0.674], [3.228, 1.862, 6.398], [3.228, 1.86, 8.357], [4.844, 0.933, 8.974], [4.844, 0.933, 5.781], [1.613, 4.66, 1.267], [1.614, 4.659, 3.221], [3.228, 3.727, 3.833], [3.228, 3.727, 0.655], [1.612, 4.66, 6.398], [1.611, 4.661, 8.357], [3.228, 3.727, 8.964], [3.228, 3.727, 5.79], [0.0, 1.864, 11.527], [0.0, 1.864, 13.428], [1.608, 0.935, 14.085], [1.578, 0.953, 10.935], [-1.613, 4.66, 11.528], [-1.614, 4.659, 13.482], [-0.0, 3.721, 14.085], [0.0, 3.686, 10.935], [3.228, 1.863, 11.528], [3.228, 1.864, 13.482], [4.848, 0.935, 14.085], [4.878, 0.953, 10.935], [1.613, 4.66, 11.528], [1.614, 4.659, 13.482], [3.228, 3.727, 14.094], [3.228, 3.727, 10.916], [0.011, 1.86, 16.722], [0.015, 1.773, 18.817], [1.604, 0.91, 19.418], [1.711, 0.877, 15.989], [-0.006, 1.833, 22.123], [-0.011, 1.845, 24.132], [1.616, 0.915, 24.782], [1.528, 0.867, 21.393], [-1.615, 4.677, 16.695], [-1.691, 4.727, 18.635], [-0.013, 3.756, 19.463], [-0.013, 3.836, 16.004], [-1.64, 4.659, 22.126], [-1.645, 4.652, 24.11], [-0.024, 3.731, 24.777], [-0.086, 3.675, 21.582], [3.218, 1.846, 16.731], [3.219, 1.854, 18.728], [4.854, 0.927, 19.375], [4.743, 0.89, 16.036], [3.236, 1.879, 22.1], [3.227, 1.875, 24.234], [4.827, 0.931, 24.836], [4.94, 0.978, 21.309], [1.606, 4.67, 16.691], [1.692, 4.713, 18.651], [3.242, 3.75, 19.313], [3.231, 3.718, 16.097], [1.665, 4.666, 22.163], [1.626, 4.653, 24.283], [3.237, 3.723, 24.871], [3.34, 3.791, 21.255], [0.011, 1.86, 27.45], [0.015, 1.773, 29.544], [1.604, 0.91, 30.145], [1.711, 0.877, 26.716], [-1.615, 4.677, 27.423], [-1.691, 4.727, 29.363], [-0.013, 3.756, 30.19], [-0.013, 3.836, 26.731], [3.218, 1.846, 27.459], [3.219, 1.854, 29.456], [4.854, 0.927, 30.102], [4.743, 0.89, 26.763], [1.606, 4.67, 27.418], [1.692, 4.713, 29.379], [3.242, 3.75, 30.04], [3.231, 3.718, 26.825]]}, "superlattice_after_relaxing": {"cell_A": [[6.456, 0.0, 0.0], [-3.228, 5.591, 0.0], [0.0, 0.0, 31.483]], "symbols": ["Al", "N", "Ga", "N", "Ga", "N", "Ga", "N", "Ga", "N", "Ga", "N", "Ga", "N", "Ga", "N", "Ga", "N", "Ga", "N", "Ga", "N", "Ga", "N", "Ga", "N", "Ga", "N", "Ga", "N", "Ga", "N", "Al", "N", "Ga", "N", "Ga", "N", "Ga", "N", "Ga", "N", "Ga", "N", "Ga", "N", "Ga", "N", "In", "N", "Ga", "N", "Ga", "N", "Ga", "N", "Ga", "N", "In", "N", "Ga", "N", "Ga", "N", "Ga", "N", "Ga", "N", "In", "N", "Ga", "N", "Ga", "N", "Ga", "N", "In", "N", "Ga", "N", "In", "N", "Ga", "N", "Ga", "N", "In", "N", "Ga", "N", "Ga", "N", "Ga", "N", "Ga", "N"], "positions_A": [[-0.007, 1.842, 1.255], [-0.005, 1.841, 3.153], [1.606, 0.929, 3.818], [1.578, 0.94, 0.629], [-0.001, 1.861, 6.391], [0.002, 1.862, 8.341], [1.611, 0.932, 8.975], [1.613, 0.929, 5.771], [-1.638, 4.659, 1.272], [-1.631, 4.655, 3.217], [-0.005, 3.71, 3.796], [-0.007, 3.685, 0.79], [-1.61, 4.655, 6.39], [-1.607, 4.659, 8.347], [0.003, 3.721, 8.975], [-0.001, 3.719, 5.758], [3.222, 1.861, 1.23], [3.223, 1.86, 3.19], [4.841, 0.929, 3.819], [4.863, 0.939, 0.624], [3.227, 1.855, 6.4], [3.23, 1.856, 8.354], [4.85, 0.931, 8.974], [4.841, 0.929, 5.771], [1.624, 4.659, 1.271], [1.621, 4.655, 3.216], [3.223, 3.717, 3.838], [3.221, 3.725, 0.571], [1.608, 4.655, 6.391], [1.611, 4.659, 8.347], [3.231, 3.727, 8.954], [3.227, 3.719, 5.787], [0.005, 1.866, 11.543], [0.006, 1.87, 13.451], [1.637, 0.933, 14.074], [1.58, 0.954, 10.935], [-1.612, 4.658, 11.526], [-1.615, 4.658, 13.474], [0.008, 3.746, 14.09], [0.005, 3.685, 10.935], [3.234, 1.87, 11.518], [3.236, 1.877, 13.462], [4.834, 0.932, 14.082], [4.887, 0.954, 10.933], [1.623, 4.659, 11.527], [1.629, 4.659, 13.475], [3.234, 3.726, 14.116], [3.233, 3.73, 10.899], [0.014, 1.862, 16.719], [0.019, 1.778, 18.821], [1.61, 0.916, 19.417], [1.726, 0.892, 16.008], [-0.003, 1.838, 22.126], [-0.012, 1.847, 24.144], [1.612, 0.915, 24.791], [1.529, 0.87, 21.4], [-1.606, 4.684, 16.69], [-1.686, 4.733, 18.64], [-0.006, 3.762, 19.457], [0.011, 3.846, 16.037], [-1.637, 4.662, 22.129], [-1.646, 4.654, 24.12], [-0.028, 3.732, 24.788], [-0.085, 3.678, 21.583], [3.233, 1.856, 16.734], [3.229, 1.862, 18.739], [4.862, 0.935, 19.385], [4.75, 0.891, 16.022], [3.235, 1.88, 22.105], [3.222, 1.874, 24.243], [4.824, 0.932, 24.836], [4.942, 0.982, 21.324], [1.626, 4.68, 16.704], [1.704, 4.723, 18.667], [3.251, 3.756, 19.323], [3.236, 3.724, 16.086], [1.663, 4.667, 22.166], [1.621, 4.653, 24.292], [3.234, 3.724, 24.87], [3.342, 3.794, 21.27], [-0.001, 1.855, 27.461], [-0.008, 1.761, 29.566], [1.609, 0.922, 30.14], [1.702, 0.876, 26.734], [-1.629, 4.675, 27.437], [-1.716, 4.724, 29.39], [-0.009, 3.762, 30.153], [-0.022, 3.835, 26.753], [3.215, 1.848, 27.457], [3.216, 1.857, 29.454], [4.827, 0.919, 30.13], [4.736, 0.89, 26.766], [1.605, 4.672, 27.417], [1.696, 4.72, 29.379], [3.217, 3.738, 30.07], [3.225, 3.718, 26.828]]}, "run_times": ["r²SCAN+rVV10 relaxation of a strained layer in VASP, 2 runs (32 atoms): 1,230 to 1,764 s each on 16 vCPUs (AMD EPYC, Intel Xeon).", "r²SCAN and HSE06 levels of a strained layer in VASP, 2 runs (32 atoms): 3,445 to 6,073 s each on 16 vCPUs (AMD EPYC).", "r²SCAN levels of a strained layer, without and with spin–orbit coupling, in VASP, 2 runs (32 atoms): 830 to 1,017 s each on 16 vCPUs (AMD EPYC, Intel Xeon).", "r²SCAN relaxation of the superlattice in VASP, 2 runs (96 atoms): 2,732 to 3,076 s each on 60 vCPUs (AMD EPYC, Intel Xeon)."]}